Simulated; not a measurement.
{"formula": "La2Ir4ZnGe3", "space_group": "P-4m2", "property": "plasma frequency and Fermi velocity", "method": {"name": "r²SCAN", "program": "The DFT code and BoltzTraP2 26.3.1", "known_error": "In our tests on 28 metals, its plasma frequencies missed the measured ones by 13% in the median and were mostly too high, most of all in the magnets Fe and FeSn, at 1.7 and 2.6 times the measured."}, "notes": ["BoltzTraP2 interpolated the bands from 126 irreducible k-points. The sums over the Fermi surface are at 300 K, without spin–orbit coupling. The plasma frequency is Drude's, unscreened. All electrons are taken to have one mean free path λ, which isn't calculated. Correlations that make electrons heavier are left out."], "values": {"plasma_frequency_eV": 3.55, "rms_fermi_velocity_1e5_m_per_s": 3.84, "resistivity_times_mean_free_path_1e-16_ohm_m2": 16.6, "lowest_plasma_frequency_eV": 2.81, "highest_plasma_frequency_eV": 3.87, "resistivity_times_mean_free_path_along_best_axis_1e-16_ohm_m2": 15.0, "resistivity_times_mean_free_path_along_worst_axis_1e-16_ohm_m2": 21.1}, "structure": {"cell": {"a": 4.241, "c": 10.352}, "sites": [["La", "2g", 0, 0.5, 0.2542], ["Ir", "1a", 0, 0, 0], ["Ir", "1b", 0.5, 0.5, 0], ["Ir", "2g", 0, 0.5, 0.6333], ["Zn", "1c", 0.5, 0.5, 0.5], ["Ge", "1d", 0, 0, 0.5], ["Ge", "2g", 0, 0.5, 0.8722]], "relaxed_in": "r²SCAN", "starting_structure": "a calculated one from the Alexandria database"}, "ground_state": {"method": "r²SCAN", "program": "dft", "energy_above_hull_meV_per_atom": 0, "magnetic_order": "none"}, "notes_on_the_results": {"notes": ["The plasma frequency is 3.87 eV in the ab plane and 2.81 along c, with a root mean square of 3.55. On their own k-mesh, these sums have 0.61 states per eV and atom at the Fermi level.", "The resistivity times λ is 15.0 × 10⁻¹⁶ Ω m² in the ab plane and 21.1 along c, with a harmonic mean of 16.6."]}, "run_times": {"this_property": ["r²SCAN single point with band energies (10 atoms, 256 k-points, bands at 50 k-points): 25 s on 4 vCPUs (AMD EPYC).", "r²SCAN single point with band energies, 2 runs (10 atoms, 256 k-points): 15 s (bands at 126 k-points) and 39 s (bands at 320 k-points) on 16 vCPUs (AMD EPYC).", "BoltzTraP2, band interpolation and Boltzmann transport, 2 runs (10 atoms, 7 bands): 3 s (50 irreducible k-points) and 3 s (126 irreducible k-points) on 4 vCPUs (AMD EPYC).", "Together these used 16 vCPU-minutes."]}}